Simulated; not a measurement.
{"formula": "SrCuSeF", "space_group": "P4/nmm", "property": "point defect", "of": {"defect": "Sr vacancy"}, "method": {"name": "HSE06 supercell at one k-point, with the atoms held where r²SCAN left them after a search in PBEsol, and corrected for its size", "program": "VASP 6.6.1, with our DFT code for the band gap and the permittivities, and pydefect 0.10.1 for the correction", "known_error": "This sort of defect wasn't checked systematically, but donors' levels deeper than 0.1 eV were 0.3 eV from measured ones on average, and anion vacancies' 0.5 eV."}, "notes": ["Charges from +2 to −2 were calculated, in a supercell of 64 atoms whose images lie 11.5 Å apart. There, at one mean-value k-point, away from Γ, VASP relaxed 13 defect structures with PBEsol, and then, with r²SCAN, the best at each charge that the defect held. A relaxation stops, often at its first step in the second functional, once it is predicted to gain under 4 meV more in the first or 8 meV in the second, and that gain is counted. One that runs out of steps may have up to 50 meV left. The size correction (after Kumagai and Oba) uses a static permittivity of 11.5 to 12.7 by axis.", "At a charge of 0 or above, the vacancy's holes can bond the anions around it in many ways. So further starting structures brought those anions together, or moved one towards the empty site. The most promising new structures, if any, were also relaxed in r²SCAN, and count where it finds them clearly lower. A still lower one isn't ruled out.", "The remaining notes are on the crystal's structure and ground state.", "r²SCAN puts Cu's and Ag's filled d levels too high, so such a compound's gap is typically 0.6 to 1.1 eV too narrow, and can close."], "caution": "Some of these results are doubtful; see the notes after them.", "values": {"host_band_gap_eV": 2.49, "stable_charges": null, "transition_levels": [{"charges": "0/-1", "above_valence_band_eV": null, "below_conduction_band_eV": null}, {"charges": "-1/-2", "above_valence_band_eV": null, "below_conduction_band_eV": null}]}, "structure": {"origin_choice": 2, "cell": {"a": 4.05, "c": 8.846}, "sites": [["Sr", "2c", 0.25, 0.25, 0.3392], ["Cu", "2a", 0.75, 0.25, 0], ["Se", "2c", 0.25, 0.25, 0.8318], ["F", "2b", 0.75, 0.25, 0.5]], "relaxed_in": "r²SCAN", "starting_structure": "a calculated one from the Materials Project"}, "ground_state": {"method": "r²SCAN", "program": "our DFT code", "energy_above_hull_meV_per_atom": 0, "magnetic_order": "none"}, "notes_on_the_results": {"notes": ["VASP then ran HSE06 on two of the defect's structures and on the perfect cell, with the atoms held. Those are the states that were stable in r²SCAN or might become so, and the hybrid hasn't tested any other charge. The valence-band top is the perfect cell's highest level, moved by r²SCAN's step from its k-point to the true top, and the gap of 2.5 eV is HSE06's by our DFT code.", "As the Fermi level rises through the gap, the defect's charge seems to go from 0 to −1, then −2. (0/−1) isn't settled: at a charge of 0, a further hole may well be held like the one before it, but this method can't show by how much. (−1/−2) isn't settled: at a charge of −1, no state was found that holds its hole, but with a calculated band mass of 1.2 free-electron masses that would be bound too tightly for a hydrogen-like model. It isn't known whether the defect can turn positive.", "Counting from the valence-band top, the study from r²SCAN's energies, in the same gap, has (0/−1) not settled; (−1/−2) not settled. Not all of that study's levels are settled.", "At a charge of −2, its 4 nearest F (at first 2.47 Å away) move about 0.2 Å outwards.", "In HSE06 some of the charge is in a band at a charge of −1, so that state is left out.", "These further numbers aren't settled. A state at a charge of −1 isn't counted, since some of the charge is in a band. If it is counted, then by HSE06's own states, at −1 and −2, (−1/−2) lies 0.48 eV above the valence-band top. The energy of so spread a hole depends on the cell. At its one k-point, the perfect crystal's highest filled level lies 0.07 eV below the valence-band top, and the hole gains up to 0.11 eV by exchange with itself.", "HSE06 often makes so wide a gap too narrow, by a few tenths of an eV or, in the widest, by over 2 eV, so levels may lie further from one edge or both than is given, and one just inside the true gap may be missed."]}, "run_times": {"this_property": ["Our DFT code, r²SCAN single point (8 atoms, 64 k-points): 6 s on 4 vCPUs (AMD EPYC).", "Our DFT code, HSE06 single point (8 atoms, 64 k-points): 15 s on 16 vCPUs (AMD EPYC).", "Our DFT code, r²SCAN single point with band energies (8 atoms, 128 k-points, bands at 4 k-points): 8 s on 4 vCPUs (AMD EPYC).", "Our DFT code, r²SCAN DFPT Γ-point phonons, permittivity and Born charges with their ground state (8 atoms, 100 k-points, further k-points of its own for the field's response): 36 s on 16 vCPUs (AMD EPYC).", "pydefect, finite-size charge corrections, 8 runs: 2 to 3 s each on 4 vCPUs, summing to 20 s.", "Its runs, timed or not, include those on the perfect crystal, and the semilocal search for the defect's structures."]}}